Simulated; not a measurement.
{"formula": "ScWN3", "space_group": "P2_1/m", "property": "point defect", "of": {"defect": "Sc on W's site"}, "method": {"name": "DD-RSH-CAM supercell at one k-point, with the atoms held where r²SCAN left them after a search in PBEsol, and corrected for its size", "program": "VASP 6.6.1, with our DFT code for the band gap and the permittivities, and pydefect 0.10.1 for the correction"}, "notes": ["Charges from +3 to −3 were calculated, in a supercell of 80 atoms whose images lie 10.6 Å apart. There, at one mean-value k-point, away from Γ, VASP relaxed 26 defect structures with PBEsol, and then, with r²SCAN, the best at each charge that the defect held. A relaxation stops, often at its first step in the second functional, once it is predicted to gain under 4 meV more in the first or 8 meV in the second, and that gain is counted. One that runs out of steps may have up to 50 meV left. The size correction (after Kumagai and Oba) uses a static permittivity of 14 to 24 by axis.", "Where Sc has a partly filled d or f shell, its levels are less sure, since its structures and spins come from semilocal functionals, and a hybrid too can misplace such a shell.", "The remaining notes are on the crystal's structure and ground state.", "The gap in r²SCAN is typically 20 to 30% too narrow, by our tests."], "caution": "Some of these results are doubtful; see the notes after them.", "values": {"host_band_gap_eV": 2.9, "stable_charges": [3, 2, 1, -1, -3], "transition_levels": [{"charges": "+3/+2", "above_valence_band_eV": 0.77, "below_conduction_band_eV": 2.13}, {"charges": "+2/+1", "above_valence_band_eV": 1.52, "below_conduction_band_eV": 1.38}, {"charges": "+1/-1", "above_valence_band_eV": 1.91, "below_conduction_band_eV": 0.99}, {"charges": "-1/-3", "above_valence_band_eV": 1.92, "below_conduction_band_eV": 0.98}]}, "structure": {"cell": {"a": 5.319, "b": 3.466, "c": 7.907, "beta": 107.91}, "sites": [["Sc", "2e", 0.0291, 0.25, 0.3276], ["W", "2e", 0.4823, 0.25, 0.8165], ["N", "2e", 0.2062, 0.25, 0.606], ["N", "2e", 0.6291, 0.25, 0.1129], ["N", "2e", 0.783, 0.25, 0.759]], "relaxed_in": "r²SCAN", "starting_structure": "a calculated one from the Open Quantum Materials Database"}, "ground_state": {"method": "r²SCAN", "program": "our DFT code", "energy_above_hull_meV_per_atom": 4, "magnetic_order": "none"}, "notes_on_the_results": {"notes": ["VASP then ran DD-RSH-CAM on seven of the defect's structures and on the perfect cell, with the atoms held. Those are the states that were stable in r²SCAN or might become so, with any other spin that lay lowest in PBEsol but that neither of the two could hold, and the hybrid hasn't tested any other charge. The valence-band top is the perfect cell's highest level, moved by r²SCAN's step from its k-point to the true top, and the gap of 2.9 eV is DD-RSH-CAM's by our DFT code. These values leave out spin–orbit coupling, which hardly changes the ground state's gap. DD-RSH-CAM's share of exact exchange falls from 100% at short range to 13% at long range, which is the inverse of the crystal's electronic permittivity, and is half way between at 0.4 Å. Where a band edge is made of d levels whose shell isn't full, DD-RSH-CAM's gap can be far too wide: by 1 to 3 eV in the monoxides from MnO to NiO (Liu et al., 2020, J. Phys.: Condens. Matter 32, 015502). In our tests it is 0.7 eV too wide in TiO₂, whose shell is empty, and in LiCoO₂, whose cobalt has no moment, it is 6.5 eV where HSE06 gives 4.2.", "As the Fermi level rises through the gap, the defect's charge goes from +3 to +2, then +1, then −1, then −3. (+3/+2) lies 0.77 eV above the valence-band top and 2.13 eV below the conduction-band bottom. (+2/+1) lies 1.52 eV above the valence-band top and 1.38 eV below the conduction-band bottom. (+1/−1) lies 1.91 eV above the valence-band top and 0.99 eV below the conduction-band bottom. It takes more than one electron at once (negative U), and there the charge 0 lies 0.11 eV higher. (−1/−3) lies 1.92 eV above the valence-band top and 0.98 eV below the conduction-band bottom. It takes more than one electron at once (negative U), and there the charge −2 lies 0.33 eV higher.", "Counting from the valence-band top, the study from r²SCAN's energies, in HSE06's gap of 2.6 eV, has (+3/+2) at 0.77 eV; (+2/+1) at 1.33 eV; (+1/−3) at 1.60 eV. That puts (+3/+2) 1.82 eV, (+2/+1) 1.26 eV and (+1/−3) 0.99 eV below HSE06's conduction-band bottom.", "At a charge of −3, it has 5 N at 1.96 to 2.22 Å, where W had 5 N at 1.79 to 2.23 Å. At a charge of −1, it has 5 N at 2.05 to 2.29 Å, where W had 5 N at 1.79 to 2.23 Å, and lies 0.3 Å off the site, and 2 N atoms have moved 0.6 to 0.7 Å off their sites, and two N have formed a bond of 1.52 Å. At a charge of +1, with two unpaired electrons and 76% of the atoms' spin on two N, it has 5 N at 2.03 to 2.27 Å, where W had 5 N at 1.79 to 2.23 Å, and lies 0.3 Å off the site, and 2 N atoms have moved 1.0 to 1.3 Å off their sites, and two N have formed a bond of 1.27 Å. At a charge of +2, with one unpaired electron and 73% of the atoms' spin on two N, it has 5 N at 2.01 to 2.34 Å, where W had 4 N at 1.79 to 1.97 Å, and lies 0.3 Å off the site, and 2 N atoms have moved 1.2 Å off their sites, and two N have formed a bond of 1.18 Å. At a charge of +3, it has 4 N at 1.98 to 2.36 Å, where W had 4 N at 1.79 to 1.97 Å (of which 1 N is now 2.54 Å away), and lies 0.4 Å off the site, and 2 N atoms have moved 1.3 to 1.4 Å off their sites, and two N have formed a bond of 1.14 Å.", "At a charge of +3, DD-RSH-CAM leaves a force of 1.9 eV/Å, net of any in the perfect cell, on an atom, so that state might gain up to some tenths of an eV by relaxing.", "Each charge's spin was chosen at a k-point that splits degenerate levels, and in PBEsol unless another came close there, so a higher one may be the true one. This Sc has no valence electron left to give once the defect's charge is −3, so at −1 and +3 the further holes are on the host's atoms. Only the nearest neighbours are listed, so longer bonds may be left out.", "In r²SCAN another spin lay about as low at a charge of +1. The hybrid may not have been run with that spin, so such a charge may be more stable than it seems here."], "on_the_method": {"known_error": "This sort of defect wasn't checked systematically, but donors' levels deeper than 0.1 eV were 0.4 eV from measured ones on average, and anion vacancies' 0.2 eV."}}, "run_times": {"this_property": ["Our DFT code, r²SCAN DFPT permittivity and Born charges with their ground state (10 atoms, 120 k-points, further k-points of its own for the field's response): 16 s on 16 vCPUs (AMD EPYC).", "Our DFT code, RPA@r²SCAN dielectric matrix at one q-point with its ground state (10 atoms, 4 k-points, 1,245 empty bands, 150 eV screening cutoff): 15 s on 16 vCPUs (AMD EPYC).", "Our DFT code, DD-RSH-CAM single point (10 atoms, 72 k-points): 45 s on 16 vCPUs (AMD EPYC).", "Our DFT code, DD-RSH-CAM's screened stand-in single point with band energies (10 atoms, 72 k-points, bands at 4 k-points): 67 s on 16 vCPUs (Intel Xeon).", "Our DFT code, r²SCAN single point (10 atoms, 72 k-points): 7 s on 4 vCPUs (AMD EPYC).", "Our DFT code, HSE06 single point with band energies (10 atoms, 72 k-points, bands at 4 k-points): 72 s on 16 vCPUs (AMD EPYC).", "Our DFT code, r²SCAN single point with band energies (10 atoms, 150 k-points, bands at 4 k-points): 8 s on 4 vCPUs (AMD EPYC).", "Our DFT code, r²SCAN DFPT Γ-point phonons, permittivity and Born charges with their ground state (10 atoms, 120 k-points, further k-points of its own for the field's response): 31 s on 16 vCPUs (AMD EPYC).", "pydefect, finite-size charge corrections, 36 runs: 2 to 4 s each on 4 vCPUs, summing to 94 s.", "Its runs, timed or not, include those on the perfect crystal, and the semilocal search for the defect's structures."]}}